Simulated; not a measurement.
{"formula": "LaSc4Cu5", "space_group": "P4/mmm", "property": "optical response and colour of a metal", "method": {"name": "r²SCAN", "program": "dft", "known_error": "In our tests on 21 metals, its reflectance near 633 nm missed the measured one by 4 percentage points in the median, but by 19 to 28 in copper, TiN and AuAl₂, and in an earlier test by 38 in VN."}, "notes": ["The spectrum is that of independent particles, without local fields or spin–orbit coupling. The free electrons' damping isn't calculated, but taken as 0.1 eV. The transitions between bands are smeared by 0.1 eV, and their lifetimes, which would smooth peaks and dips, are left out.", "A reflectance is a flat surface's at normal incidence, and the colour is that of its mirror reflection in daylight. They and ε are means over polarisations. The film is free-standing and has that mean ε, and the sunlight is AM1.5G. The sphere is far smaller than the wavelength, and a value for a range is a mean over photon energy.", "r²SCAN puts the filled d bands of Cu too high, so any transitions from them begin too low, in a true metal by some tenths of an eV. r²SCAN misplaces the f levels of La, so the transitions from or to them are unreliable.", "The lowest plasmon is taken as the first energy at which ε₁ rises through zero with an ε₂ under 2, or under 5 if that zero is sharp. The strongest peak of energy loss can lie far higher. Over 8 eV ε₁ often grazes zero, so the plasmon can be many eV wide, and another zero could have counted. Its energy hasn't been tested against measurement."], "structure": {"cell": {"a": 3.283, "c": 16.83}, "sites": [["La", "1a", 0, 0, 0], ["Sc", "2g", 0, 0, 0.2153], ["Sc", "2g", 0, 0, 0.4049], ["Cu", "1d", 0.5, 0.5, 0.5], ["Cu", "2h", 0.5, 0.5, 0.1294], ["Cu", "2h", 0.5, 0.5, 0.3081]], "relaxed_in": "r²SCAN", "starting_structure": "a calculated one from the Alexandria database"}, "values": {"unscreened_plasma_energy_of_free_electrons_eV": 4.71, "least_unscreened_plasma_energy_over_polarisations_eV": 3.06, "polarisation_of_plasmon_and_onset": "across c", "lowest_plasmon_eV": 12.5, "interband_onset_eV": null, "reflectance_percent": {"450 nm": 39, "550 nm": 40, "633 nm": 52, "650 nm": 54}, "permittivity_at_633_nm": {"ε1": -4.0, "ε2": 8.8}, "interband_ε2": {"0.5 eV": 107, "0.75 eV": 44, "1 eV": 23, "1.25 eV": 11, "1.5 eV": 8.8, "2 eV": 8.3, "3 eV": 9.2, "5 eV": 7.5}, "plasmonic_quality_−ε1/ε2_at_633_nm": 0.45, "colour_CIELAB": {"L*": 71, "a*": 8, "b*": 5, "C*": 9}, "sunlight_absorbed_by_an_opaque_piece_percent": 39, "daylight_through_a_10_nm_film_percent": 46, "width_of_hyperbolic_range_eV": 0.0, "absorption_of_a_small_sphere_in_water_um2_per_um3": {"400 to 700 nm": 25, "700 to 1350 nm": 7.5}, "mean_interband_ε2_from_800_to_2500_nm": 31}, "ground_state": {"method": "r²SCAN", "program": "dft", "energy_above_hull_meV_per_atom": 23, "magnetic_order": "none"}, "notes_on_the_results": {"notes": ["The free electrons' plasma energy is 4.71 eV (5.3 across c and 3.1 along c). The plasmon is given for light polarised across c, where the crystal conducts best. That polarisation's ε₁ first rises through zero at 2.23 eV, but with an ε₂ of 8.7 that is too damped to count as a plasmon. The lowest zero that is sharp, or has little loss, is the plasmon at 12.50 eV.", "Up to 8 eV, the mean ε₂ of the transitions between bands has local peaks of 11 at 3.7 eV and 9.5 at 5.4 eV. For light polarised across c, the ε₂ of the transitions between bands is already over 1 at 0.3 eV, the lowest energy that is looked at, so no onset is given. A clear window, in which it stays under 1 just above the plasmon, is looked for only where the plasmon lies under 5 eV.", "At 633 nm, by axis, ε is −2.8 + 9.1i across c and −6.3 + 8.1i along c. Depending on the polarisation, it reflects 48% across c and 60% along c, a contrast of 12 points.", "Between 0.5 and 5 eV, a small sphere of it in water absorbs with its most prominent peak at 2.16 eV, where its cross-section for each volume is 28 μm² per μm³ and ε is −3.0 + 6.6i for the polarisation that absorbs most. By 5 eV that cross-section has risen further, to 53. The sphere's plasmon needs ε₁ near −3.5 and a small ε₂.", "From 4.37 eV to 4.74 eV, ε₁ is negative for one polarisation and positive for another, and that is the widest of several such stretches. But to count as hyperbolic it has to be larger in size than ε₂ in both, and no such range is 0.05 eV wide. Within that stretch it comes nearest at 4.64 eV, where ε is 0.82 + 7.5i across c and −0.40 + 6.9i along c."]}, "run_times": {"this_property": ["r²SCAN single point with independent-particle optics (10 atoms, 507 k-points, 165 bands, k·p interpolation between the k-points): 65 s on 4 vCPUs (AMD EPYC)."]}}